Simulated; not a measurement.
{"film": "amorphous In–W oxide (In:W = 5:1)", "defect": "one H in an oxygen vacancy", "series": "Single H atoms in oxygen vacancies in amorphous In–W oxide (In:W = 5:1), from site to site", "method": "Plane-wave PAW DFT in our DFT code, at the one k-point (¼, ¼, ¼) and at the film's own fixed lattice. r²SCAN found the structures, with the middle of a smooth cutoff at 330 eV in the searches and then at 540 eV. HSE06, DD-PBE0 and HISS are single points at those structures, at 510 eV. DD-PBE0 has 1/ε∞ = 0.258 of exact exchange, by the film's calculated ε∞, and HISS is a double range-separated hybrid. An even number of electrons was relaxed without spin, and then tested for a lower magnetic state in r²SCAN, but in the hybrids' single points only at saddles with a narrow gap, and where W has about a fifth or more of r²SCAN's highest filled level. \"HSE06, relaxed\" is no single point, but has each structure converged again in HSE06. At each charge DFT relaxed starting structures about the site, and for a full shell that stayed there a learned potential proposed more. The lowest form at the site was taken, which needn't be the lowest in the cell. Where hops were searched, it then settled, step by step, into any lower minimum that it reaches with its electrons kept, either over less than 0.2 eV or, if that minimum is no hop away, by a way no higher than its lowest hop. Values are for the settled form unless they say otherwise. No search was made for single electrons on one or two W ions, which r²SCAN may not hold. Only forms with the H on metal were searched, and a hydroxyl beside trapped electrons may lie lower, as one did by 1.1 eV in r²SCAN in a cell of amorphous SnO₂. Further electrons count as the defect's if a metal within 4.2 Å of the H has a good share of them, so their trap may be a new bond beside it. Some starts at −1 moved metals, an O or the H by 1 to 3 Å to make room for one, and how fast such a form arises is unknown. The learned potential followed up only the first round of those starts, and only where that gave a new or lower form. A formation energy has the Fermi level at the conduction edge, counts O from ½O₂ and H from ½H₂ at rest, and has Kumagai and Oba's correction for a charge's images. A level (q/q′) is the Fermi level at which those charges tie. Levels are counted from the same method's conduction edge in the perfect cell, with its atoms at rest, so a negative one is in the gap and a positive one in the band. That edge is at Γ, from a 2×2×2 mesh. Electrons that spread over more than a quarter of the atoms are the band's, and give no value. Atoms' shares and charges, lengths and harmonic wavenumbers are r²SCAN's. A free energy adds the ideal gas and three modes for each atom that comes or goes, and no other change in the film's vibrations or edges. To see whether the glass itself had relaxed, each full shell's form was undone, with any missing O put back in the best of up to 25 holes. A form one hop away wasn't, and may include such a gain. It's the end of one of the lowest few hops, and others may end lower. A metal counts as bonded to O and to H within 2.65 and 2.45 Å for In and 2.55 and 2.25 Å for W. A bond to O is broken or made if it passes that by 0.15 Å on both sides. Coordinates are in Å from the O, the vacant site, the H or the middle of two H.", "film's_making": "The film is modelled by 6 cubic and periodic cells of 165 atoms, with no surface and no hydrogen of their own. They're fully oxidised (In at +3, W at +6), so no cation dopes them, and they have no carriers. A learned potential cooled each from a melt, at 30 K/ps from 1,900 to 700 K, at no pressure. Its cations began mixed at random, and cells so small can't show whether they would separate. r²SCAN relaxed the cells to zero pressure, though a cube keeps a shear stress, mostly of 1 to 2 GPa, and aged them: it put a vacancy (neutral, and +2) or a proton at each O, or a hydride beside each metal atom, relaxed, undid that and relaxed again, and kept forms that were over 0.04 eV lower with no O–O or metal–metal bond. A wider search can still find lower ones. A sputtered or ALD film isn't made so, and its structure may differ.", "known_errors": "A random sample of defects was repeated, across some tens of amorphous oxides of In or Sn with various other cations. At the same structures, 34 r²SCAN levels differed in VASP by 0.03 eV, and 70 formation energies by 0.05 (root mean squares; 2 and 4% of the gap). From each method's conduction edge, 136 levels lay on average 0.53 eV higher in r²SCAN than in the RPA with G₀W₀'s edge, and 0.38 higher in HSE06 (20 and 14% of G₀W₀'s gap). DD-PBE0's and HISS's differed from the RPA's by 2 and 4% of it (root mean squares), though their gaps are 19 and 23% wider. None of those was a one-electron level, or that of a hydroxyl's own search. The following tests are of the same methods in amorphous In–Ga–Zn oxides, and not in this film. At 34 sites r²SCAN's search was repeated with twice the effort and another seed. Of their 60 forms, 49 kept their energy within 0.05 eV. Seven came out lower, by up to 0.4 eV (about 30% of r²SCAN's gap), and four higher, by up to 0.75. Forms in five compositions were relaxed again in cells eight times as large, in r²SCAN at the lower cutoff and with no new search. Some bare vacancies then gave their electrons to the band, and fell by 0.4 to 1.5 eV (30% of r²SCAN's gap or more), so the small cell can hold forms that a film wouldn't. They were all three neutral ones whose filled level lay within 0.3 eV of the conduction edge, three of 13 from there to 0.7, and seven of nine at +1 within 0.6, but none of 13 deeper forms. With electrons kept at the defect, 39 levels moved by 0.05 eV (root mean square; 4% of that gap), and 81 formation energies by 0.06, but 20 others, in which more than five atoms move over 0.5 Å, by 0.18 (15%). Those tests were made before starts that rearrange the film were added at −1. With about twice the starts, that form's energy then stayed within 0.05 eV at 11 of 16 sites, fell at two, by up to 0.7 eV (about half of r²SCAN's gap), and rose at three, by up to 0.5. In cells eight times as large, 20 forms with two electrons trapped beside one H were relaxed again too. Five of the nine whose filled level lay over r²SCAN's conduction edge or within 0.3 eV of it gave them to the band, but none of 11 deeper ones. With their electrons kept, their levels moved by 0.05 eV (root mean square; 3% of r²SCAN's gap).", "lab_check": "Nothing that this method gives for defects in this film has been checked against measurements. Against six measured amorphous oxides with Sn or Mg, HSE06's gaps were on average 31% too narrow, and HISS's and DD-PBE0's 12 and 15% off (root mean squares). What follows is of the same method in oxides of In, Ga and Zn alone. We found no measured thermodynamic level or formation energy of this defect in an amorphous film, so those and their trends with composition are unchecked. In crystalline ZnO, r²SCAN makes H on an O site a shallow donor, as is observed. Five of hydrogen's harmonic wavenumbers in crystalline ZnO and In₂O₃ were 5.3% from measured ones in r²SCAN (root mean square, with the stretches' anharmonicity taken out), which just misses our bar of 5%. This defect's two were 8% low and 5% high. HSE06's gap of amorphous InGaZnO₄ is 21% under measured ones, and DD-PBE0's and HISS's are 8 to 9% over.", "cell": {"atoms": "In50 W10 O105", "side_Å": 13.28, "film's_density_g/cm³": 6.73}, "site": "cell 2, site 117 (In2W), an O that was chosen at random, apart from its cell's others", "that_O_in_the_perfect_film": {"its_metals_(and_how_many_O_each_has)": "W at 1.98 Å (6 O), In at 2.13 Å (6 O), In at 2.13 Å (5 O)", "Bader_charge_e": -1.25, "electron's_potential_energy_over_the_mean_at_O_eV": 0.26, "atoms_within_3.5_Å_xyz": "O 0.00 0.00 0.00; W 1.43 -1.37 0.03; In 0.52 1.99 -0.55; In -2.10 0.36 0.08; O 0.03 -2.60 0.65; O 2.54 -0.09 -0.88; O 1.96 -0.91 1.66; O 0.75 -1.72 -2.00; O -1.55 2.37 -0.27; O 0.62 1.45 -2.59; O -2.16 -1.33 1.75; O -2.58 -0.91 -1.42; O 0.62 2.76 1.67; In 1.87 -0.09 -2.94; O -1.25 1.08 3.08"}, "cell's_gap_eV": {"r²SCAN": 1.9, "HSE06": 2.92, "DD-PBE0": 3.71, "HISS": 3.85, "HSE06, relaxed": 2.99}, "calculated_static_permittivity_in_the_correction": 15.1, "charges": [{"charge": "+1", "starting_structures": "28", "hydrogen_is": "H on metal", "hydrogen": [{"nearest_O_Å": 2.554, "its_metals": "In at 1.83 Å (5 O), W at 2.25 Å (5 O)", "Bader_charge_e": -0.45}], "from_the_chosen_site_Å": 0.41, "film's_change": {"furthest_move": "In by 1.01 Å", "move_over_0.5_Å": "2 In", "bonds_broken": "1 In–O", "bonds_made": "2 In–O"}, "atoms_within_3.5_Å_xyz": "H 0.00 0.00 0.00; In 0.03 1.74 -0.55; W 1.28 -1.84 -0.18; O 1.67 -1.26 1.46; O 2.41 -0.50 -1.00; O -0.36 -2.67 0.47; O 0.44 -1.85 -2.01; O 0.26 1.25 -2.61; O -2.03 2.16 -0.29; In -3.02 0.34 -0.10; O 0.22 2.63 1.59; O -2.60 -1.39 1.56; O -2.78 -0.85 -1.67; In 1.59 -0.21 -3.02; O 2.39 2.48 -0.54", "H's_wavenumbers_cm⁻¹": [1434, 736, 643], "formation_energy_eV": {"r²SCAN": 3.48, "HSE06": 3.51, "DD-PBE0": 3.88, "HISS": 4.15, "HSE06, relaxed": 3.51}, "of_which_the_images'_correction_in_r²SCAN_eV": 0.1, "to_add_for_a_free_energy_eV": {"note": "Those two gases can't be in equilibrium together. In H₂, water sets a far lower potential for O, which wasn't calculated."}}, {"charge": "0", "starting_structures": "12, of which 7 gave electrons to the conduction band", "hydrogen_is": "H on metal", "hydrogen": [{"nearest_O_Å": 2.571, "its_metals": "In at 1.77 Å (4 O), W at 2.24 Å (5 O)", "Bader_charge_e": -0.42}], "trapped_electrons": {"of_the_highest_filled_level": "In with 4 O has 29% (and gains 0.42 e), In with 4 O has 8% (and gains 0.15 e)", "closest_of_those_metals": "In–In at 3.79 Å, against 3.44 in the perfect film"}, "from_the_chosen_site_Å": 0.37, "film's_change": {"furthest_move": "O by 3.21 Å", "move_over_0.5_Å": "3 O and 1 In", "bonds_broken": "4 In–O", "bonds_made": "3 In–O"}, "trapped_electrons'_Kohn–Sham_level_eV": {"r²SCAN": -0.36, "HSE06": -0.77, "DD-PBE0": -1.48, "HISS": -1.2, "HSE06, relaxed": -0.94}, "formation_energy_eV": {"r²SCAN": 5.26, "HSE06": 5.21, "DD-PBE0": 5.25, "HISS": 5.68, "HSE06, relaxed": 5.19}}, {"charge": "−1", "starting_structures": "94, of which 53 gave electrons to the conduction band, 4 trapped their charge elsewhere in the film and 6 went to another place or bonding", "hydrogen_is": "H on metal", "hydrogen": [{"nearest_O_Å": 2.494, "its_metals": "In at 1.88 Å (4 O), W at 2.19 Å (5 O), In at 2.39 Å (4 O)", "Bader_charge_e": -0.48}], "trapped_electrons": {"of_the_highest_filled_level": "In with 4 O has 24% (and gains 0.77 e), In with 4 O has 12% (and gains 0.32 e)", "closest_of_those_metals": "In–In at 2.89 Å, against 3.71 in the perfect film"}, "from_the_chosen_site_Å": 0.33, "film's_change": {"furthest_move": "O by 1.10 Å", "move_over_0.5_Å": "7 O and 3 In", "bonds_broken": "5 In–O", "bonds_made": "3 In–O"}, "atoms_within_3.5_Å_xyz": "H 0.00 0.00 0.00; In -1.79 0.55 0.10; W 1.61 -1.47 -0.19; In 0.83 2.19 -0.49; O 0.07 -2.43 0.54; O 2.00 -0.74 1.41; O 0.75 -1.53 -2.00; O -1.24 2.57 -0.23; O -2.08 -1.06 1.69; O 2.69 -0.18 -1.08; O -2.42 -0.45 -1.55; O 0.63 1.63 -2.58; O -1.14 1.36 2.91; W -1.08 -2.53 2.02", "H's_wavenumbers_cm⁻¹": [1329, 768, 674], "trapped_electrons'_Kohn–Sham_level_eV": {"r²SCAN": -0.21, "HSE06": -0.69, "DD-PBE0": -1.41, "HISS": -1.08, "HSE06, relaxed": -0.85}, "formation_energy_eV": {"r²SCAN": 4.85, "HSE06": 4.41, "DD-PBE0": 4.1, "HISS": 4.49, "HSE06, relaxed": 4.36}, "of_which_the_images'_correction_in_r²SCAN_eV": 0.04, "to_add_for_a_free_energy_eV": {"note": "Those two gases can't be in equilibrium together. In H₂, water sets a far lower potential for O, which wasn't calculated."}}], "level_(+1/−1)_from_the_conduction_edge_eV": {"r²SCAN": 0.68, "HSE06": 0.45, "DD-PBE0": 0.11, "HISS": 0.17, "HSE06, relaxed": 0.42}, "stable_charge_at_the_conduction_edge,_before_any_hop": {"r²SCAN": "+1", "HSE06": "+1", "DD-PBE0": "+1", "HISS": "+1", "HSE06, relaxed": "+1"}, "those_methods_agree_on_it": true, "formation_energy_of_this_site's_vacancy_with_no_H,_before_any_settling_elsewhere,_by_charge_eV": {"+2": {"r²SCAN": 3.93, "HSE06": 4.09, "DD-PBE0": 4.83, "HISS": 5.11, "HSE06, relaxed": 4.16}, "0": {"r²SCAN": 3.97, "HSE06": 3.78, "DD-PBE0": 3.82, "HISS": 4.3, "HSE06, relaxed": 3.78}}, "energy_of_filling_it_from_H₂,_for_each_H,_with_electrons_at_the_conduction_edge_eV": {"from charge 0 to +1": {"r²SCAN": -0.49, "HSE06": -0.27, "DD-PBE0": 0.06, "HISS": -0.15, "HSE06, relaxed": -0.27}, "from charge +2 to +1": {"r²SCAN": -0.45, "HSE06": -0.58, "DD-PBE0": -0.94, "HISS": -0.97, "HSE06, relaxed": -0.65}}, "notes": ["At charge 0, in r²SCAN, the highest filled level lies over the conduction edge or within 0.6 eV of it, so in a larger cell the band may take its electrons.", "At charge −1, in r²SCAN, the highest filled level lies over the conduction edge or within 0.3 eV of it, so in a larger cell the band may take its electrons.", "At charge −1, a start in which the vacancy or its H went to another place or bonding lay 0.3 eV lower in the search."], "note_on_the_runs": "A run of rough relaxations has up to four, with the time of all and the steps of the longest.", "run_times": ["rough r²SCAN relaxations of a search, in our DFT code, 70 runs (165 atoms): 108 to 5,255 s each on 4 vCPUs (AMD EPYC, AMD EPYC 9755, Intel Xeon).", "relaxations with a learned potential, and not DFT, 2 runs (165 atoms): 9 to 10 s each on one shared H100.", "r²SCAN relaxation and single point, in our DFT code, 6 runs (165 atoms): 268 to 770 s each on 8 vCPUs (AMD EPYC, AMD EPYC 9755).", "single points in HSE06, DD-PBE0, HISS, with the search for lower states, in our DFT code, 6 runs (165 atoms): 47 to 227 s each on one H100.", "HSE06 relaxation and single point, in our DFT code, 6 runs (165 atoms): 25 to 73 s each on one H100.", "r²SCAN force constants by finite differences, in our DFT code, 3 runs (165 atoms): 222 to 426 s each on 8 vCPUs (AMD EPYC, AMD EPYC 9755, Intel Xeon).", "the molecule O₂ in each method, in our DFT code (2 atoms): 322 s on 8 vCPUs (Intel Xeon).", "the molecule H₂ in each method, in our DFT code (2 atoms): 44 s on one H200.", "single points in r²SCAN, HSE06, DD-PBE0, HISS, with the search for lower states, in our DFT code (165 atoms): 144 s on one H100.", "single points in HSE06, with the search for lower states, in our DFT code (165 atoms): 43 s on one H100."]}